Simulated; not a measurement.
{"formula": "Sr6PdBi2", "space_group": "P-62m", "property": "Bader charges", "method": {"name": "r²SCAN+rVV10, with Bader's analysis of the density", "program": "our DFT code", "known_error": "In our tests on over 100 crystals, our DFT code's and VASP's mean charges of an element differed by 0.01 e in the median, and by about 0.3 e at most, in perchlorates, where our DFT code's match a calculation with all the electrons."}, "notes": ["Sites are numbered by element in the order of the structure's list, and are given only where an element's atoms differ by 0.05 e or more.", "A Bader charge is not an oxidation state: in a salt it's usually smaller, and in an alloy it also counts how the atoms share the space.", "Our own script averages the atoms' charges, and gives any maximum of the density on a bond between two like atoms of a non-metal or metalloid to those atoms.", "Electrons between the atoms, as in an electride, count as an atom's unless the density has a maximum there.", "The values leave out spin–orbit coupling."], "caution": "The crystal's structure or ground state is in some doubt; see the notes after the results.", "values": {"mean_charges_e": {"Sr": 1.21, "Pd": -2.93, "Bi": -2.15}, "charges_of_unlike_sites_e": {"Sr1": 1.27, "Sr2": 1.14}, "mean_basin_volumes_Å3": {"Sr": 24.7, "Pd": 60.9, "Bi": 60.5}}, "structure": {"cell": {"a": 8.901, "c": 4.808}, "sites": [["Sr", "3f", 0.4103, 0, 0], ["Sr", "3g", 0.7549, 0, 0.5], ["Pd", "1a", 0, 0, 0], ["Bi", "2d", "1/3", "2/3", 0.5]], "relaxed_in": "r²SCAN+rVV10", "starting_structure": "a calculated one from the Alexandria database"}, "ground_state": {"method": "r²SCAN+rVV10", "program": "our DFT code", "energy_above_hull_meV_per_atom": 78, "magnetic_order": "ferromagnetic", "kind_of_order_is_decided_in_this_method": false}, "notes_on_the_results": {"notes": ["The remaining notes are on the crystal's structure and ground state.", "The magnetic order is undecided, since a rougher run with opposed spins, which are slight within the atomic spheres, ended near or below parallel spins and wasn't followed up. DFT often gives a metal weak moments that the real one lacks, so this one's may not be real."]}, "run_times": {"this_property": ["Our DFT code, r²SCAN+rVV10 single point with Bader charges (9 atoms, 360 k-points, spin-polarised): 39 s on 16 vCPUs (AMD EPYC)."]}}